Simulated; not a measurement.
{"formula": "Li4As2O7", "space_group": "P-1", "property": "Seebeck coefficient against doping and temperature", "of": {"carriers": "holes"}, "method": {"name": "Boltzmann equation at a constant relaxation time, on HSE06's bands with spin–orbit coupling, as our own script fitted them to its levels and r²SCAN's", "program": "The DFT code and BoltzTraP2 26.3.1", "known_error": "In our only tests with gaps over 1 eV in r²SCAN, on three oxides and TiCoSb, whose gaps reach 2.2 eV, it fell short of all 14 measured coefficients, typically by a third."}, "notes": ["BoltzTraP2 interpolated the bands from 166 k-points that symmetry leaves distinct, and misses further points near the edges by about 2 meV.", "Each mass is that of one parabolic band with as many holes and the same conductivity or Seebeck coefficient.", "The values without an axis are for grains of all orientations side by side. In so low a symmetry the axes are the conductivity's principal ones, which are found anew at each doping and temperature.", "While one sign of carrier conducts, the coefficient depends on how the relaxation time changes with energy, and not on its length. The second set of values has scattering in proportion to the density of states, which in doped crystals missed measurements by more, nearly always falling short, and sometimes had the wrong sign.", "Doping only moves the Fermi level in the static crystal's bands, which is crude at 10²¹ per cm³. Phonon drag and polarons are left out, and whether the crystal can be so doped or so heated isn't calculated.", "The remaining notes are on the crystal's structure and ground state.", "The gap in r²SCAN is typically 20 to 30% too narrow, by our tests."], "caution": "Some of these results are doubtful; see the notes after them.", "structure": {"cell": {"a": 5.272, "b": 7.855, "c": 8.142, "alpha": 63.48, "beta": 89.63, "gamma": 89.53}, "sites": [["Li", "2i", 0.1827, 0.3669, 0.0193], ["Li", "2i", 0.1898, 0.5245, 0.5963], ["Li", "2i", 0.3113, 0.2375, 0.4552], ["Li", "2i", 0.3145, 0.8173, 0.7463], ["As", "2i", 0.1821, 0.945, 0.3235], ["As", "2i", 0.3193, 0.6512, 0.1756], ["O", "2i", 0.1303, 0.052, 0.6528], ["O", "2i", 0.1786, 0.4944, 0.3702], ["O", "2i", 0.1923, 0.6374, 0.9935], ["O", "2i", 0.2459, 0.8821, 0.1443], ["O", "2i", 0.3108, 0.1618, 0.2495], ["O", "2i", 0.3234, 0.7793, 0.5123], ["O", "2i", 0.3682, 0.3776, 0.814]], "relaxed_in": "r²SCAN", "starting_structure": "a calculated one from the Materials Cloud three-dimensional crystals database, as copied in the data set Massive Atomic Diversity"}, "values": {"net_doping_per_cm3": [1e+18, 1e+19, 1e+20, 1e+21], "seebeck_coefficient_microvolt_per_K": {"300 K": [721, 522, 325, 135], "600 K": [782, 583, 385, 187], "900 K": [815, 616, 418, 219]}, "seebeck_coefficient_with_scattering_by_density_of_states_microvolt_per_K": {"300 K": [667, 469, 273, 94], "600 K": [747, 549, 350, 156], "900 K": [788, 589, 391, 193]}, "seebeck_coefficient_by_axis_microvolt_per_K": {"best conducting": {"300 K": [716, 518, 320, 131], "600 K": [778, 580, 381, 184], "900 K": [808, 610, 412, 212]}, "second": {"300 K": [740, 541, 343, 148], "600 K": [790, 591, 393, 193], "900 K": [820, 621, 423, 223]}, "third": {"300 K": [698, 499, 302, 118], "600 K": [782, 583, 386, 194], "900 K": [844, 646, 448, 256]}}, "conductivity_over_relaxation_time_1e18_per_ohm_m_s": {"300 K": [0.0042, 0.042, 0.42, 3.5], "600 K": [0.0025, 0.025, 0.25, 2.2], "900 K": [0.0017, 0.017, 0.17, 1.5]}, "conductivity_over_relaxation_time_by_axis_1e18_per_ohm_m_s": {"best conducting": {"300 K": [0.0083, 0.083, 0.81, 6.6], "600 K": [0.0048, 0.048, 0.47, 4.1], "900 K": [0.0031, 0.031, 0.31, 2.8]}, "second": {"300 K": [0.0033, 0.033, 0.33, 3.0], "600 K": [0.0022, 0.022, 0.22, 2.0], "900 K": [0.0015, 0.015, 0.15, 1.4]}, "third": {"300 K": [0.0011, 0.011, 0.11, 0.76], "600 K": [0.00059, 0.0059, 0.058, 0.5], "900 K": [0.00042, 0.0042, 0.041, 0.38]}}, "fermi_level_below_the_valence_band_top_eV": {"300 K": [-0.16, -0.1, -0.04, 0.03], "600 K": [-0.38, -0.26, -0.14, -0.02], "900 K": [-0.62, -0.44, -0.27, -0.08]}, "conductivity_mass_in_electron_masses": {"300 K": [6.6, 6.7, 6.8, 8.2], "600 K": [11, 11, 11, 13], "900 K": [17, 17, 17, 19]}, "seebeck_mass_in_electron_masses": {"300 K": [5.8, 5.8, 5.8, 5.3], "600 K": [4.7, 4.7, 4.6, 4.3], "900 K": [4.0, 4.0, 4.0, 3.8]}, "highest_power_factor_over_relaxation_time_1e10_W_per_m_K2_s": {"300 K": 6.9, "600 K": 7.7, "900 K": 7.3}, "doping_at_that_power_factor_per_cm3": {"300 K": 6e+20, "600 K": 9e+20, "900 K": 1e+21}, "seebeck_coefficient_at_that_power_factor_microvolt_per_K": {"300 K": 181, "600 K": 194, "900 K": 219}, "gap_of_these_bands_eV": 6.0}, "ground_state": {"method": "r²SCAN", "program": "dft", "energy_above_hull_meV_per_atom": 8, "magnetic_order": "none"}, "notes_on_the_results": {"notes": ["The holes are so heavy that they may hop rather than move in bands, which the calculation assumes.", "The bands are r²SCAN's, corrected by a fit to HSE06's own levels at 40 k-points. Near the edges the fit misses a point that is left out of it by about 2 meV, on average.", "The bands have a gap of 6.00 eV, against a gap of 4.73 eV in r²SCAN with spin–orbit coupling.", "Within 0.3 eV of their top, the valence bands have maxima at the zone-boundary point k = (0, 0.5, 0.5) (one valley), at the zone-boundary point k = (0.5, 0, 0) (one valley, 0.24 eV lower), at Γ (one valley, 0.28 eV lower) and at the zone-boundary point k = (0, 0.5, 0.5) (one valley, 0.29 eV lower). Here k is in the reciprocal axes of the conventional cell. Valleys with a barrier of under 15 meV between them count as one.", "The highest power factor is sought among the dopings of 10¹⁷ to 10²¹ per cm³ that give the coefficient the carriers' own sign, and leave the Fermi level within 0.5 eV of the gap. At 900 K it is still rising at one of those limits."]}, "run_times": {"this_property": ["r²SCAN+SOC single point with band energies, 6 runs (26 atoms, 36 k-points): from 18 s (bands at 7 k-points) to 60 s (bands at 93 k-points) on 16 vCPUs (AMD EPYC), summing to 3.2 min.", "Gaussian-process model of a hybrid's correction to the bands, 3 runs: 1 to 3 s each on 4 vCPUs (Intel Xeon), summing to 6 s.", "HSE06+SOC single point with band energies, 3 runs (26 atoms, 18 k-points, light settings): from 77 s to 87 s (both of those: bands at 9 k-points) on 32 vCPUs, summing to 4.1 min.", "BoltzTraP2, band interpolation and Boltzmann transport (26 atoms, 18 bands, 166 irreducible k-points): 7 s on 4 vCPUs (Intel Xeon).", "BoltzTraP2, band interpolation and search for valleys (26 atoms, 18 bands, 166 irreducible k-points): 3 s on 4 vCPUs (Intel Xeon).", "Together these used 3.1 vCPU-hours."]}}